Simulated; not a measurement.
{"series": "F in place of O at the interface, for amorphous ZrO₂ between electrodes, by the electrode", "what_changes": "the electrode", "about": "These values are gathered from the members' own records, and the series may have further members that aren't given here. A pair of members is compared in the methods that have both. The methods disagree on it if two put it in opposite orders, each by more than any stated margin, and it's otherwise too close to tell if one is within that margin. Signs are counted likewise. A percentage is null where the mean size is within the margin. Agreement between methods doesn't show that they're right.", "quantities": [{"quantity": "the formation energy at the electrode's Fermi level, with atoms from their elements, in eV"}, {"quantity": "the shift of the electron barrier at the nearer interface, scaled in proportion to 10¹⁴ defects per cm², in eV", "methods_and_checks": ["Plane-wave PAW DFT, with waves that fade out about a cutoff of 510 eV and end at 561, a shifted 2×2×1 k-mesh and 0.2 eV of Gaussian smearing, extrapolated to none. The meta-GGA r²SCAN relaxed all the atoms, and so did the screened hybrid HSE06 for a defect that was put over 3.5 Å into the oxide. The other values, with the meta-GGA LAK's and the GGA PBEsol's, are single points on r²SCAN's structures. Each functional's last run had a search for lower electronic states, and a free spin unless a note says otherwise. A hybrid gives the oxide the widest gap of these, and is the least suited to the metal. Against 10 measured barriers for electrons, in stacks with stoichiometric interfaces, HSE06 was 1.34 eV off on average (42% of their size), mostly too low. That failed our check, as it did no better between like cases than predicting no change. Against 8 measured barriers for electrons, in stacks with oxidised interfaces, HSE06 was 0.80 eV off on average (25% of their size), mostly too low. That failed our check, as it did no better between like cases than predicting no change. A defect's shift of the barrier had the measured sign in 9 of 9 cases in HSE06, as a median over sites, though 7 of those medians were under 0.1 eV. No formation energy or size of a shift was checked. The members also differ in their sites' own bonding. Each stack has its own density, of 6 to 11 × 10¹³ defects per cm², and no energy is corrected to a lone defect."], "members": [{"member": "Pt(111), 2.4 Å from the electrode's outer plane at interface 1, where O203 had three Zr and one Pt", "note": "In r²SCAN the bonding also changed over 5 Å from the defect (Zr102–O140), which is particular to this model, and the bands' shifts include that dipole. The barrier's shift is this form's, and not the defect's in general. In r²SCAN another form is 0.05 eV higher, and at this cell's density shifts it by −0.28 eV instead of −0.02. With a free spin HSE06 makes a false magnet of this electrode (0.48 μB on its average atom), so its values here have no spin. With a free spin LAK makes a false magnet of this electrode (0.45 μB on its average atom), so its values here have no spin. In r²SCAN this glass's bands lie about 0.5 eV higher in its middle than near its faces, which a charged defect feels, and which the given edges average out.", "HSE06": -0.03, "LAK": -0.03, "r²SCAN": -0.02, "PBEsol": -0.01}, {"member": "TiN(001) with 5.2 more O per nm², 1.9 Å from the electrode's outer plane at interface 1, where O202 had two Zr and one Ti", "HSE06": -0.17, "LAK": -0.16, "r²SCAN": -0.15, "PBEsol": -0.14}, {"member": "TiN(001), 2.0 Å from the electrode's outer plane at interface 1, where O247 had three Zr and one Ti", "note": "In r²SCAN Zr203 has left its site, 2.4 Å from the electrode's outer plane at interface 1, for a place 2.3 Å away and 2.2 Å from the electrode's outer plane at interface 1. So the values are of the defect together with that rearrangement. In HSE06, LAK, r²SCAN and PBEsol the oxide's inner atoms hold a little charge at the Fermi level, in the tails of the electrode's states or in states of their own. In HSE06 the spins of far atoms differ from the clean stack's, which adds noise to that energy. ", "HSE06": -0.17, "LAK": -0.13, "r²SCAN": -0.13, "PBEsol": -0.12}], "agreement": {"margin": 0.02, "all methods": {"on_each_member's_sign": {"agree": 2, "disagree": 0, "too_close_to_tell": 1}, "on_each_pair's_order": {"agree": 2, "disagree": 0, "too_close_to_tell": 1}}, "LAK against HSE06": {"on_each_member's_sign": {"agree": 3, "disagree": 0}, "on_each_pair's_order": {"agree": 2, "disagree": 0, "too_close_to_tell": 1}, "mean_difference": 0.0167, "mean_absolute_difference_as_percent_of_the_mean_size": 13.5, "mean_absolute_difference_in_changes_between_members_as_percent_of_their_mean_size": 28.6}, "r²SCAN against HSE06": {"on_each_member's_sign": {"agree": 2, "disagree": 0, "too_close_to_tell": 1}, "on_each_pair's_order": {"agree": 2, "disagree": 0, "too_close_to_tell": 1}, "mean_difference": 0.0233, "mean_absolute_difference_as_percent_of_the_mean_size": 18.9, "mean_absolute_difference_in_changes_between_members_as_percent_of_their_mean_size": 21.4}, "PBEsol against HSE06": {"on_each_member's_sign": {"agree": 2, "disagree": 0, "too_close_to_tell": 1}, "on_each_pair's_order": {"agree": 2, "disagree": 0, "too_close_to_tell": 1}, "mean_difference": 0.0333, "mean_absolute_difference_as_percent_of_the_mean_size": 27.0, "mean_absolute_difference_in_changes_between_members_as_percent_of_their_mean_size": 21.4}}}]}